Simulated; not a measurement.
{"formula": "CePdAs", "space_group": "P6_3/mmc", "property": "magnetic ground state among collinear orders", "method": {"name": "r²SCAN", "program": "dft", "known_error": "On compounds of Ce, Yb and the actinides in our tests, it told rightly whether a magnet has a net moment or is an antiferromagnet in 29 of 41, and gave moments to 30 of 43 that have no magnetic order."}, "notes": ["The moments are spins alone, and a site's is that within a sphere whose radius is about 0.4 of its atom's shortest bond.", "The polarisation is averaged over about 0.1 eV.", "r²SCAN leaves the 4f electron of trivalent Ce at the Fermi level, which can make an insulator a metal. A partly filled 4f shell has several states in r²SCAN, and a calculation can end in one that is up to 0.1 eV per atom above the lowest.", "r²SCAN can give a metal moments that are too large, or that the real one lacks, and can choose the wrong order.", "The moment on Ce is the spin alone, without the orbital moment, which opposes the spin and is usually larger."], "caution": "Some of these results are doubtful; see the notes after them.", "values": {"magnetic_order": "ferromagnetic", "kind_of_order_is_decided_in_this_method": false, "net_moment_μB_per_formula_unit": 1.01, "magnetisation_T": 0.18, "site_moments_μB": {"Ce": 1.01, "Pd": -0.03}, "spin_polarisation_at_fermi_level_percent": 72, "list_of_orders": [{"order": "parallel spins", "energy_meV_per_magnetic_atom": 0}, {"order": "spins opposed in none of the Ce–Ce pairs at 3.93 Å and 2/3 at 4.38 Å", "energy_meV_per_magnetic_atom": 0.3}, {"order": "spins opposed in all of the Ce–Ce pairs at 3.93 Å and 2/3 at 4.38 Å", "energy_meV_per_magnetic_atom": 7.5}, {"order": "spins opposed in half of the Ce–Ce pairs at 3.93 Å and 2/3 at 4.38 Å", "energy_meV_per_magnetic_atom": 7.7}]}, "structure": {"cell": {"a": 4.382, "c": 7.859}, "sites": [["Ce", "2a", 0, 0, 0], ["Pd", "2c", "1/3", "2/3", 0.25], ["As", "2d", "1/3", "2/3", 0.75]], "relaxed_in": "r²SCAN", "starting_structure": "a calculated one from the Materials Project"}, "ground_state": {"method": "r²SCAN", "program": "dft", "energy_above_hull_meV_per_atom": 0}, "notes_on_the_results": {"notes": ["By their coarse meshes of k-points, the list's energies can be several meV off.", "Learned potentials relaxed some other structures of this formula and put them higher, and DFT didn't calculate them, so one may still be lower.", "The magnetic order is undecided, since the lowest states are too close to rank with confidence. One of them has opposed spins and no net moment, and the values are for another.", "No state is clearly lower than this one, of those found from seven collinear starts. The list's distances and energies, per Ce, are from rougher runs with fewer k-points, on the structure relaxed from parallel spins. With the full k-points, and relaxed only where that promised a gain, the best other state lies 0.3 meV per Ce lower. That is so slight that parallel spins are shown by convention. The list leaves out further states, from +8.2 up.", "The ground state's bands, in r²SCAN, touch or overlap only slightly, and that functional can close a real gap."]}}